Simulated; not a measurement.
{"subject": "Segregation of Ru to the coincidence interface of Ir(111) with O-terminated α-quartz SiO2(0001)", "series": ["Guests at the coincidence interface of Ir(111) with O-terminated α-quartz SiO2(0001), in which the guest changes", "Ru at the interfaces of Ir (fcc), in which the other material or the faces that meet changes"], "method": "Plane-wave PAW r²SCAN, at a cutoff of 570 eV, with no spin–orbit coupling, zero-point energy or entropy. The periodic cell has 146 sites and one guest for every 0.83 nm² of the interface, 9.8 Å from its images. Its size is fixed, and its second interface, whose atoms are held, is 12.7 Å away across the Ir. The learned potential PET-MAD proposed forms at the interface from 41 starts. r²SCAN relaxed 8 of those forms, mostly the likeliest to be lowest. The perfect crystal, in a cell of 108 sites, was searched likewise. The starts had the guest both on sites and in holes, and an atom that it replaces goes to the perfect crystal. A guest beside a vacancy wasn't tried, and a large one may lie lower there. Nor was it tried on the sites of the SiO2 or inside that, where it may lie lower. Relaxations ran to 0.015 eV/Å, looser than the program's default, on 6 k-points with a Gaussian smearing of 0.25 eV. Each energy is a single point on 31 k-points, at a smearing of 0.15 eV, with a search for lower electronic states, extrapolated to no smearing. In those the program solves a few k-points and interpolates to the rest, which isn't its default, and the search's trials take a coarser mesh. The other cells' meshes are about as dense. The other methods are such single points on r²SCAN's lowest structures, scaled to their own volume of Ir: PBEsol (510 eV, lengths × 0.9959) and RPBE (510 eV, lengths × 1.011). Neighbours are an element's atoms up to 1.25 times as far as its nearest. A segregation energy is a form's energy less that of the guest's lowest form in the perfect crystal, so a negative one means that the interface binds it. Whether the guest would dissolve or precipitate isn't tested.", "known_errors": "In our tests on 6 cases at interfaces, twice the area moved the lowest segregation energy by 0.04 eV on average (8% of the mean size, and at most 0.11 eV), and the change in the work of separation by 0.07 eV on average (8% of the mean size, and at most 0.18 eV). Harder searches on other potentials found a form over 0.05 eV lower, in the bulk or at the interface, in none of 20 random cases, and on the faces in 4 of 20. None of those tests had a compound wire or SiO2. ", "lab_check": "Too few measurements could be compared to pass or fail our segregation energies at interfaces. Against the only one, a loosely measured enthalpy at Al's interface with Al₂O₃, r²SCAN bound the guest too weakly, by 57% of the measured size.", "clean_interface": {"method": "r²SCAN", "surface_cells_of_wire_and_partner": [13, 4], "angle_between_their_shortest_lattice_vectors_deg": 13.9, "wire_strain_percent": 0, "partner_principal_strains_percent": [-0.4, -0.4], "wire_thickness_A": 12.7, "partner_thickness_A": 11.1, "wire_atoms_in_a_full_layer": 13, "wire_atoms_added_at_the_interface": 0, "wires_outer_layers": [{"atoms": 13, "spacing_from_the_partners_first_layer_A": 1.86}], "pairs_across_the_interface": {"Ir-O": {"shortest_A": 1.94, "within_2.48_A": {"pairs_per_nm2": 14.4, "mean_A": 2.1}}, "Ir-Si": {"shortest_A": 3.01, "within_3.02_A": {"pairs_per_nm2": 1.2, "mean_A": 3.01}}}, "work_of_parting_one_layer_within_the_wire_J_m2": 5.17, "bonds_that_the_partners_bare_face_formed_A": {"O-O": [1.6, 1.61, 1.61, 1.61]}, "partner": "Every layer of it has distorted, by 0.25 to 0.74 Å.", "found_by": "learned potentials' searches over translations and the number of the wire's atoms, with the lowest forms relaxed in r²SCAN. The orientation and termination were chosen, and the interface was kept sharp."}, "in_the_perfect_crystal": [{"form": "in place of Ir", "r²SCAN": {"site_without_the_guest": {"neighbours": "12 Ir at a mean 2.72 Å", "Voronoi_volume_A3": 14.2}, "guest_to_neighbours_A": {"Ir": [2.71, 2.71, 2.71, 2.71, 2.71, 2.71, 2.71, 2.71, 2.71, 2.71, 2.71, 2.71]}, "guest_Voronoi_volume_A3": 14.0, "largest_move_of_the_host_A": 0.01, "guest_Bader_charge_e": 0.38}}], "at_the_interface": [{"form": "in place of Ir, 0.7 Å from the plane", "such_places_per_nm2": 1.2, "r²SCAN": {"site_without_the_guest": {"neighbours": "2 O at a mean 2.15 Å and 9 Ir at a mean 2.79 Å", "Voronoi_volume_A3": 13.6}, "guest_to_neighbours_A": {"O": [2.09, 2.12], "Ir": [2.64, 2.65, 2.7, 2.76, 2.79, 2.8, 2.91, 2.92, 2.93]}, "guest_Voronoi_volume_A3": 13.5, "largest_move_of_the_host_A": 0.04, "guest_Bader_charge_e": 0.72, "segregation_energy_eV": -0.39}}, {"form": "in place of Ir, 1.0 Å from the plane", "such_places_per_nm2": 1.2, "r²SCAN": {"site_without_the_guest": {"neighbours": "2 O at a mean 2.54 Å and 9 Ir at a mean 2.70 Å", "Voronoi_volume_A3": 14.3}, "guest_to_neighbours_A": {"O": [2.28, 2.74], "Ir": [2.61, 2.63, 2.63, 2.64, 2.7, 2.71, 2.73, 2.75, 2.77]}, "guest_Voronoi_volume_A3": 14.1, "largest_move_of_the_host_A": 0.04, "guest_Bader_charge_e": 0.54, "segregation_energy_eV": -0.17}}, {"form": "in place of Ir, 3.2 Å from the plane", "such_places_per_nm2": 1.2, "r²SCAN": {"site_without_the_guest": {"neighbours": "12 Ir at a mean 2.70 Å", "Voronoi_volume_A3": 13.9}, "guest_to_neighbours_A": {"Ir": [2.63, 2.66, 2.66, 2.67, 2.69, 2.69, 2.69, 2.7, 2.7, 2.7, 2.71, 2.75]}, "guest_Voronoi_volume_A3": 13.7, "largest_move_of_the_host_A": 0.02, "guest_Bader_charge_e": 0.46, "segregation_energy_eV": -0.15}}, {"form": "in place of Ir, 3.2 Å from the plane", "such_places_per_nm2": 1.2, "r²SCAN": {"site_without_the_guest": {"neighbours": "12 Ir at a mean 2.70 Å", "Voronoi_volume_A3": 14.0}, "guest_to_neighbours_A": {"Ir": [2.65, 2.66, 2.66, 2.67, 2.67, 2.69, 2.7, 2.71, 2.71, 2.71, 2.74, 2.75]}, "guest_Voronoi_volume_A3": 13.8, "largest_move_of_the_host_A": 0.02, "guest_Bader_charge_e": 0.45, "segregation_energy_eV": -0.15}}, {"form": "in place of Ir, 1.0 Å from the plane", "such_places_per_nm2": 1.2, "r²SCAN": {"site_without_the_guest": {"neighbours": "1 O at a mean 2.18 Å and 9 Ir at a mean 2.70 Å", "Voronoi_volume_A3": 14.3}, "guest_to_neighbours_A": {"O": [2.18], "Ir": [2.6, 2.63, 2.64, 2.65, 2.67, 2.72, 2.75, 2.76, 2.78]}, "guest_Voronoi_volume_A3": 14.1, "largest_move_of_the_host_A": 0.05, "guest_Bader_charge_e": 0.52, "segregation_energy_eV": -0.1}}, {"form": "in place of Ir, 3.1 Å from the plane", "such_places_per_nm2": 1.2, "r²SCAN": {"site_without_the_guest": {"neighbours": "12 Ir at a mean 2.71 Å", "Voronoi_volume_A3": 14.1}, "guest_to_neighbours_A": {"Ir": [2.64, 2.67, 2.68, 2.69, 2.69, 2.69, 2.7, 2.72, 2.72, 2.72, 2.72, 2.74]}, "guest_Voronoi_volume_A3": 13.9, "largest_move_of_the_host_A": 0.02, "guest_Bader_charge_e": 0.43, "segregation_energy_eV": -0.09}}, {"form": "in place of Ir, 0.9 Å from the plane (the tightest site)", "such_places_per_nm2": 1.2, "r²SCAN": {"site_without_the_guest": {"neighbours": "1 O at a mean 1.94 Å and 9 Ir at a mean 2.71 Å", "Voronoi_volume_A3": 13.2}, "guest_to_neighbours_A": {"O": [1.91], "Ir": [2.62, 2.63, 2.66, 2.69, 2.71, 2.72, 2.72, 2.76, 2.77]}, "guest_Voronoi_volume_A3": 13.0, "largest_move_of_the_host_A": 0.04, "guest_Bader_charge_e": 0.68, "segregation_energy_eV": 0.02}}, {"form": "in place of Ir, 1.0 Å from the plane (the roomiest site)", "such_places_per_nm2": 1.2, "r²SCAN": {"site_without_the_guest": {"neighbours": "9 Ir at a mean 2.69 Å, 5 O at a mean 3.34 Å and 2 Si at a mean 3.95 Å", "Voronoi_volume_A3": 16.3}, "guest_to_neighbours_A": {"Ir": [2.59, 2.61, 2.63, 2.69, 2.69, 2.7, 2.7, 2.75, 2.77], "O": [3.04, 3.35, 3.37, 3.39, 3.45], "Si": [3.51, 4.39]}, "guest_Voronoi_volume_A3": 16.0, "largest_move_of_the_host_A": 0.04, "guest_Bader_charge_e": 0.39, "segregation_energy_eV": 0.06}}], "lowest_form": {"segregation_energy_eV": {"r²SCAN": -0.39, "PBEsol": -0.36, "RPBE": -0.35}, "agreement": "The methods agree on the sign. In r²SCAN, PBEsol and RPBE the interface binds the guest. They span 0.04 eV, or 10% of the largest."}, "cohesion": {"method": "The cell is parted between its two materials by 13 Å of vacuum, with a dipole correction, and relaxed. The change in the work of separation is the guest's energy on the faces less that in its lowest form at the interface (Rice and Wang's measure), so a positive one strengthens it and a negative one embrittles it. This is ideal brittle parting, with no plasticity, and it matters only as far as the guest gathers there. r²SCAN relaxed 2 of the potential's forms on the faces. The two materials stay joined at the cell's second interface.", "lab_check": "This sort missed its lab check, of the sign of a guest's effect on adhesion. With the guest in the lowest form that counted on either face, r²SCAN (in some cases r²SCAN+rVV10) had the right sign in 12 of 13 cases where it lowers a measured adhesion, and in 6 of 11 where it raises one (3 of 11 before we found values on oxides' faces unsound, and stopped counting them). With the guest kept on the wire's face those were 9 of 13 and 9 of 11. Most of the measurements are loose, and a bare face can be far more reactive than a real one.", "doubts": ["The bare oxygen-rich face is far more reactive than a real one, and the lowest way of pairing its oxygens wasn't searched for.", "Some of these results are doubtful; see the notes after them."], "with_the_guest_on_the_face_of_the_wire": {"form": "in place of Ir, 2.1 Å beneath the outermost plane of the face of Ir", "r²SCAN": {"site_without_the_guest": {"neighbours": "12 Ir at a mean 2.71 Å", "Voronoi_volume_A3": 14.0}, "guest_to_neighbours_A": {"Ir": [2.64, 2.64, 2.65, 2.7, 2.7, 2.71, 2.71, 2.71, 2.71, 2.72, 2.72, 2.72]}, "guest_Voronoi_volume_A3": 13.8, "largest_move_of_the_host_A": 0.02, "guest_Bader_charge_e": 0.44, "change_in_work_function_eV": -0.02, "segregation_energy_eV": -0.11}, "change_in_work_of_separation_eV_per_guest": {"r²SCAN": 0.28, "PBEsol": 0.26, "RPBE": 0.25}, "at_this_coverage": {"r²SCAN": {"J_m2": 0.05, "percent_of_the_clean_work": 1.5}}, "agreement": "The methods agree on the sign. In r²SCAN, PBEsol and RPBE it raises the work of this parting, which may not be the easiest. They span 0.03 eV, or 11% of the largest."}, "with_the_guest_on_the_face_of_the_other_material": "No value is given. That parting may be the easier one.", "notes_on_the_results": {"doubts": ["So its faces are metastable, and the value of a guest that disturbs them is unsure by up to about 3.6 eV."]}}, "structure": {"about": "The lowest form at the interface, relaxed in r²SCAN, in Å, from the guest outwards. The interface is normal to z.", "cell": [[9.515, 2.354, 0.0], [-6.797, 7.063, 0.0], [0.9, 0.048, 23.887]], "atoms": "Ru 0.00 0.00 0.00; O -1.46 0.06 1.50; O 1.49 -0.12 1.50; Ir 2.62 0.02 -0.31; Ir -2.63 -0.05 -0.32; Ir 1.30 2.34 -0.34; Ir -1.34 -2.39 -0.35; Ir 1.34 -2.42 -0.36; Ir -1.39 2.41 -0.33; Ir 1.32 0.76 -2.48; Ir -1.34 0.76 -2.47; Ir -0.01 -1.59 -2.46; Si -1.94 1.33 2.46; Si 1.90 -1.43 2.44; O -2.56 2.42 1.41; O 2.44 -2.56 1.38; O -0.78 2.05 3.31; O 0.72 -2.03 3.33; Ir -0.02 3.12 -2.45; Ir 2.70 -1.58 -2.52; Ir -2.74 -1.61 -2.47; O 1.76 2.48 2.95; O -1.81 -2.45 2.99; Ir 3.99 -2.32 -0.33; O -3.06 0.73 3.43; Ir -4.04 2.31 -0.33; O 3.13 -1.00 3.36; Si 0.63 2.29 4.09; Si -0.67 -2.29 4.12; Ir 4.05 0.76 -2.41; Ir -4.08 0.72 -2.42; Ir 2.71 3.11 -2.46; Ir -1.37 -3.98 -2.43; Ir -2.74 3.12 -2.53; Ir 1.35 -3.98 -2.45; Ir -0.01 1.54 -4.67; Ir 1.34 -0.81 -4.67; Ir -1.38 -0.80 -4.70; O 0.86 0.95 4.97; O -0.89 -1.02 5.10; Ir 5.44 -0.02 -0.28; Ir -5.44 -0.03 -0.28; Ir 2.71 1.55 -4.69; Ir -0.02 -3.16 -4.68; Ir -2.73 1.55 -4.69; O 5.43 -0.02 1.67; O -5.46 -0.04 1.66; Si -0.01 0.02 5.98; Ir 5.42 -1.59 -2.42; O -0.65 -3.62 5.03; Ir -1.36 3.90 -4.67; Si -4.23 0.73 4.53; O 0.66 3.55 5.10; Ir 4.07 -0.81 -4.68; Ir 1.36 3.92 -4.69; Ir -4.08 -0.81 -4.68; Ir -2.73 -3.16 -4.68; Ir 2.70 -3.16 -4.70; Si 4.16 -1.55 4.46; O -4.42 -0.77 5.09; O 3.87 -3.10 4.82; Ir -0.02 -0.02 -6.93; O -5.61 1.28 3.90; Si -6.41 0.94 2.54; Si 6.41 -0.95 2.56; O -1.03 0.88 6.89; O 5.67 -1.39 3.93; O 3.95 -0.68 5.80; O 1.02 -0.72 6.95; O -3.84 1.70 5.75; Ir -6.80 2.32 -0.25; Ir 6.79 -2.37 -0.24; O -6.72 2.30 1.73; O 6.76 -2.31 1.73; Ir -5.45 1.54 -4.68; Ir 2.71 -0.02 -6.90; Ir 1.35 2.33 -6.92; Ir -1.37 2.34 -6.91; Ir -2.74 -0.03 -6.91; Ir -1.37 -2.38 -6.91; Ir 1.35 -2.37 -6.93; Si 1.44 4.66 6.00; Si -3.43 3.20 6.16; O 2.12 -3.08 6.78; Si 4.52 0.73 6.33; O 3.30 1.51 7.05; Si 1.76 -1.87 7.79; O -2.27 3.14 7.28; Ir -4.09 2.32 -6.89; Ir 4.06 -2.38 -6.92; Si -1.44 1.96 8.02; Ir 5.43 -0.03 -6.92; Ir -5.45 -0.02 -6.91; Si 3.31 2.93 7.83; O -0.13 2.64 8.66; O 3.07 -1.29 8.53; Ir 1.35 0.76 -9.10; Ir -1.39 0.76 -9.12; O 0.79 -2.44 8.93; Ir -0.01 -1.57 -9.18; O 5.72 0.43 7.36; O -1.79 -2.37 8.88; O -4.68 0.77 8.31; O -2.31 1.29 9.20; Ir -0.02 3.10 -9.09; Ir 2.71 -1.59 -9.11; Ir -2.74 -1.57 -9.18; O -6.83 1.68 6.82; O 2.41 2.92 9.16; Ir 6.79 -2.37 -6.89; Ir -6.80 2.33 -6.91; Ir -1.37 -3.94 -9.07; Ir 4.09 0.78 -9.11; Ir -4.10 0.78 -9.14; Si -0.51 -2.16 9.81; Ir -2.73 3.14 -9.16; Ir 1.36 -3.93 -9.18; O 7.15 -1.78 7.03; Si 0.97 2.70 9.82; Si -3.77 0.76 9.67; Si 6.53 -0.74 8.11; O -0.51 -0.76 10.59; Si 4.06 -1.59 9.76; Ir 5.42 -1.57 -9.16; O 1.02 1.35 10.69; O 5.57 -1.48 9.18; O -3.56 -0.64 10.49; Ir -0.01 1.49 -11.25; Ir 1.40 -0.83 -11.29; Ir -1.40 -0.78 -11.33; Ir -6.80 0.79 -9.17; O -0.48 -3.32 10.98; O 3.78 -0.41 10.92; O 3.78 -2.99 10.52; O 0.73 3.96 10.86; Ir 2.71 1.57 -11.24; Ir -2.72 1.56 -11.26; O -4.58 1.77 10.65; Ir -0.06 -3.18 -11.29; Ir 1.30 3.84 -11.26; Ir -2.72 -3.16 -11.28; Ir 4.08 -0.80 -11.29; Ir -1.34 3.87 -11.32; Ir 2.75 -3.16 -11.37; Ir -4.13 -0.77 -11.41; Ir -5.47 1.58 -11.31"}, "run_times": ["relaxations with the learned potential PET-MAD, which propose the guest's sites, 3 runs (108 to 146 atoms): 188 to 1,981 s each on 16 vCPUs (AMD EPYC).", "r²SCAN relaxation, 4 runs (108 to 109 atoms): 135 to 591 s each on 8 vCPUs (AMD EPYC).", "r²SCAN single point, with a search for lower electronic states, in the DFT code, 9 runs (108 to 146 atoms): 302 to 1,579 s each on 16 vCPUs (AMD EPYC, Intel Xeon).", "r²SCAN single point, with a search for lower electronic states, in the DFT code, 3 runs (108 to 146 atoms): 52 to 72 s each on one H200.", "PBEsol stresses of the perfect crystal, for its lattice, in the DFT code (1 atoms): 5 s on 16 vCPUs (AMD EPYC).", "PBEsol single point, with a search for lower electronic states, in the DFT code, 2 runs (108 to 146 atoms): 234 to 506 s each on 16 vCPUs (Intel Xeon).", "PBEsol single point, with a search for lower electronic states, in the DFT code, 3 runs (108 to 146 atoms): 22 to 30 s each on one H200.", "RPBE stresses of the perfect crystal, for its lattice, in the DFT code (1 atoms): 5 s on 16 vCPUs (AMD EPYC).", "RPBE single point, with a search for lower electronic states, in the DFT code, 2 runs (108 to 146 atoms): 575 to 753 s each on 16 vCPUs (AMD EPYC, Intel Xeon).", "RPBE single point, with a search for lower electronic states, in the DFT code, 5 runs (108 to 146 atoms): 26 to 53 s each on one H100.", "r²SCAN relaxation, 4 runs (146 atoms): 18 to 23 s each on one H100.", "r²SCAN relaxation, 9 runs (146 atoms): 170 to 993 s each on 16 vCPUs (AMD EPYC, Intel Xeon).", "r²SCAN relaxation (146 atoms): 22 s on one H200.", "r²SCAN single point, with a search for lower electronic states, in the DFT code, 2 runs (146 atoms): 90 to 104 s each on one H100.", "PBEsol single point, with a search for lower electronic states, in the DFT code, 2 runs (146 atoms): 38 to 47 s each on one H100."]}